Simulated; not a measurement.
{"formula": "Na2Mg(CO3)2", "space_group": "R-3", "property": "relaxed structure and ground state", "method": {"name": "r²SCAN+rVV10", "program": "dft", "in_general": "The crystal is relaxed with density functional theory in a plane-wave PAW code, using r²SCAN+rVV10, with spin. That is r²SCAN, a meta-GGA functional, with the nonlocal rVV10 term for dispersion forces. DFT starts from a learned potential's guess (PET-MAD or PET-OMat) where that lies near the starting structure, and from the starting structure too where the guess goes far. A few collinear magnetic orders are tried wherever a moment survives, and the relaxation keeps the starting symmetry unless such an order lowers it. All this is at 0 K, for perfectly ordered crystals, without zero-point energy, spin–orbit coupling or a Hubbard U."}, "values": {"volume_Å3_per_atom": 10.21, "density_g_per_cm3": 2.81, "formation_energy_eV_per_atom": -2.077, "cohesive_energy_eV_per_atom": 5.4, "band_gap_eV": 5.27, "least_direct_gap_eV": 5.4, "magnetic_order": "none"}, "structure": {"cell": {"a": 4.913, "c": 16.115}, "sites": [["Na", "6c", 0, 0, 0.1971], ["Mg", "3a", 0, 0, 0], ["C", "6c", 0, 0, 0.4098], ["O", "18f", 0.0429, 0.449, 0.2555]], "relaxed_in": "r²SCAN+rVV10", "starting_structure": "a measured one from the Crystallography Open Database", "before_relaxation": {"space_group": "R-3", "cell": {"a": 4.942, "c": 16.406}, "sites": [["Na", "6c", 0, 0, 0.196], ["Mg", "3a", 0, 0, 0], ["C", "6c", 0, 0, 0.41], ["O", "18f", 0.0403, 0.4657, 0.2567]]}}, "measured": ["Measured at an unlisted temperature: a = 4.942 Å and c = 16.406 Å (American Mineralogist 58, 211, 1973; COD 9000298). The relaxed volume is 2.9% smaller. In the measured cell, the relaxed fractional coordinates put every atom within 0.10 Å of its measured place."], "notes_on_the_results": {"notes": ["Relaxed Na₂Mg(CO₃)₂: space group R-3, 11 atoms in the primitive cell, 10.21 Å³ per atom, 2.81 g/cm³", "Neighbours: Na has 6 O (3 at 2.31 and 3 at 2.53 Å) [3 more O at 2.97 Å]. Mg has 6 O at 2.06 Å [MgO₆ octahedron, angles 87 to 93°]. C has 3 O at 1.29 Å. O has 1 C at 1.29 Å, 1 Mg at 2.06 Å and 2 Na at 2.31 and 2.53 Å. The shortest Na–Na distance is 3.00 Å and Na–Mg 3.18 Å.", "Formation energy: −2.077 eV per atom, from bcc Na (space group Im-3m), hcp Mg (space group P6_3/mmc), graphite (space group P6_3/mmc) and O₂ molecules.", "Magnetism: no moments survive from a start with parallel spins.", "Band gap (r²SCAN+rVV10): 5.27 eV, indirect, from the zone-boundary point k = (0.5, 0, 0.5) to Γ. The least direct gap is 5.40 eV, at Γ. Here k is in the reciprocal axes of the conventional cell."]}, "run_times": {"this_calculation": ["r²SCAN+rVV10 single point, 2 runs (11 atoms): 11 s (432 k-points) and 22 s (98 k-points, spin-polarised) on 4 vCPUs.", "r²SCAN+rVV10 relaxation (11 atoms, 98 k-points, 7 steps): 7 s on 4 vCPUs (Intel Xeon 6975P-C).", "r²SCAN+rVV10 single point with band energies, 2 runs (11 atoms, 98 k-points): 7 s (bands at 139 k-points) and 10 s (bands at 31 k-points) on 4 vCPUs.", "Together these used 3.8 vCPU-minutes."]}}